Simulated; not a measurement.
{"formula": "Ba2SiO4", "space_group": "Pnma", "property": "point defect", "of": {"defect": "Pm on Ba's site", "site": ["Ba", "4c", 0.0086, 0.25, 0.1943]}, "method": {"name": "r²SCAN supercell at one k-point, searched from several starting structures in PBEsol, relaxed in VASP, given its energies by single points in our DFT code, corrected for its size, and set against HSE06's band edges, with VASP's changes of energy in a larger supercell of 112 atoms, with the 4f electrons of Pm held in the core, as many as Pm³⁺ has", "program": "VASP 6.6.1 for the supercells' structures, with our DFT code for their energies, our DFT code for the band edges and the permittivity, and pydefect 0.10.1 for the correction", "known_error": "This sort of defect wasn't checked systematically, but donors' levels deeper than 0.1 eV were 0.4 eV from measured ones on average, and anion vacancies' 0.6 eV; any level at which the 4f shell of Pm gains or loses an electron is missing, and so is any charge that needs one; formation energies were 0.5 eV off for Schottky and Frenkel pairs, nearly all in halides, and a like calculation of neutral oxygen vacancies was 0.8 eV off; those tests had no larger supercell. All those tests but the oxygen vacancies' had VASP's energies for the supercells, and not our DFT code's. The cells weren't relaxed again in our DFT code, which would usually change the energies only slightly."}, "notes": ["The 4f electrons of Pm are held in the core, so any band edge, level or trapping that they would bring is left out.", "Only the nearest neighbours are listed, so longer bonds may be left out. An element's sites are numbered in the order in which the structure lists them. HSE06 often makes so wide a gap too narrow, by a few tenths of an eV or, in the widest, by over 2 eV, so levels may lie further from one edge or both than is given, and one just inside the true gap may be missed. The edges' error also passes into the formation energies of charged states, and of those with a shallow or localised carrier.", "The remaining notes are on the crystal's structure and ground state.", "The gap in r²SCAN is typically 20 to 30% too narrow, by our tests."], "caution": "Some of these results are doubtful; see the notes after them.", "values": {"host_band_gap_eV": 6.42, "stable_charges": [1, 0], "further_charges_may_be_stable": true, "transition_levels": [{"charges": "+1/0", "above_valence_band_eV": null, "below_conduction_band_eV": null}], "formation_energy_with_fermi_level_at_valence_band_top_eV": {"+1": -3.97, "0": null}, "formation_energy_with_fermi_level_in_mid_gap_eV": -0.76, "growth_for_these_energies": {"favours_the_defect": "most", "chemical_potentials_from_elements_at_0_K_eV": {"Pm": -1.64, "Ba": -1.26}, "in_equilibrium_with": ["solid Pm₂O₃ from the Materials Project", "solid Pm₁₀Si₁₇ (structure by analogy)", "solid Pm₂SiO₅ (structure by analogy)"]}, "unpaired_electrons_outside_4f_shells": {"+1": 0, "0": 1}}, "structure": {"cell": {"a": 7.521, "b": 5.802, "c": 10.257}, "sites": [["Ba", "4c", 0.0086, 0.25, 0.1943], ["Ba", "4c", 0.3389, 0.25, 0.9155], ["Si", "4c", 0.272, 0.25, 0.5794], ["O", "4c", 0.1941, 0.25, 0.4291], ["O", "4c", 0.4885, 0.25, 0.584], ["O", "8d", 0.1929, 0.0189, 0.6498]], "relaxed_in": "r²SCAN", "starting_structure": "a calculated one from the Materials Project"}, "ground_state": {"method": "r²SCAN", "program": "our DFT code", "energy_above_hull_meV_per_atom": 0, "magnetic_order": "none"}, "notes_on_the_results": {"notes": ["Charges from +1 to −3 were calculated, in a supercell of 56 atoms whose images lie 9.5 Å apart. There, at one mean-value k-point, away from Γ, VASP relaxed 73 defect structures with PBEsol, and then, with r²SCAN, the best at each charge that the defect held. A relaxation stops, often at its first step in the second functional, once it is predicted to gain under 4 meV more in the first or 8 meV in the second, and that gain is counted. One that runs out of steps may have up to 50 meV left. The size correction (after Kumagai and Oba) uses a static permittivity of 12.5 to 18.2 by axis. Each of two sites of Ba had its own search through the charges. The numbers here are for the site Ba1, on which the defect costs least in r²SCAN, to within 0.05 eV, at a charge of 0.", "Aligned by the mean electrostatic potential, HSE06's valence-band top lies 0.78 eV below r²SCAN's, and its conduction-band bottom 0.29 eV above r²SCAN's, whose gap is 5.35 eV with the supercell's settings. Unless it is said below, a deep level stays put while those edges move, so its depth changes by that edge's shift.", "The formation energies and levels are from single points in our DFT code with r²SCAN, at the same k-point, on the structures that VASP relaxed: the perfect cell's and the defect's at charges of +1, 0, −1, −2 and −3, and also as the trapped electron distorts it. The elements' energies are our DFT code's too, as the chemical potentials are. The structures, the spins, the orbitals that decide which states count, the changes in the larger supercell and the relaxation that follows a capture are VASP's. So are r²SCAN's own gap and band edges above. Any other structure's energy is VASP's, plus the two codes' difference at the nearest of those charges. Our DFT code holds the 4f electrons of Pm in the core too, with an f projector that was set by agreement with VASP.", "With r²SCAN, VASP also relaxed the states that are stable or nearly so in a larger supercell, of 112 atoms whose images lie 12.7 Å apart, and corrected them likewise. That changed their energies by −0.04 eV at +1, −0.01 eV at 0 with the electron trapped, +0.08 eV at −1, +0.04 eV at −2 and +0.02 eV at −3. The results include those changes, while the structures, the relaxation that follows a capture and any other state's energy are the first cell's. Counting from the valence-band top, the first cell alone gave (+1/0) at 5.26 eV; (0/−3) unsettled at 6.18 eV. Not all of that is settled.", "The charges' crossing (+1/−3) lies 5.97 eV above the valence-band top.", "At a charge of +1, it has 8 O at 2.42 to 3.29 Å, where Ba had 9 O at 2.68 to 3.11 Å (of which 1 O is now 3.33 Å away). At a charge of −3, it has 6 O at 2.48 to 2.90 Å and 1 Si at 2.93 Å, where Ba had 9 O at 2.68 to 3.11 Å (of which 3 O are now 3.56 to 4.04 Å away), and lies 0.3 Å off the site, and one O atom has moved 1.2 Å away from the defect's site. At a charge of 0 the defect has the localised electron. 76% of its orbital is on one Pm, with 9% on one Ba nearby. The Pm's 8 bonds to O, of 2.42 to 3.29 Å, change by between −0.04 and +0.44 Å. The Pm moves 0.24 Å relative to those neighbours.", "The following capture's numbers are only for information, and aren't settled, since the energy of one of its two charges isn't. At a charge of 0 the defect can capture a hole from the valence-band top, which frees 5.29 eV. The atoms then move, by 5.3 amu^½ Å in mass-weighted distance, and give 1.08 eV to phonons, so the emission peaks at 4.20 eV. Of that relaxation, 0.46 eV is the correction for the cell's size, mostly for the ions' polarisation beyond it. The motion and its forces are only those within the cell. By the forces that set off that motion, the phonons' mean energy is 52 meV, and so the Huang–Rhys factor is 21. That makes the band 0.56 eV wide at half its height in the cold, and 0.64 eV at 300 K. The two states' parabolas cross 4.1 eV up, which is the classical barrier to capture without light. Any error in HSE06's gap passes into these energies.", "The levels on the other site are only for information, and are from r²SCAN's energies in the first supercell, counted from HSE06's valence-band top. On Ba2 it costs 1.23 eV more in mid-gap, and has (+1/0) at 5.30 eV; (0/−1) at 5.79 eV; (−1/−3) at 6.40 eV.", "At a charge of 0 the electron settles deeply on Pm, whose empty d levels r²SCAN may put far too low, so that charge's energy and levels aren't settled. Whether a charge more negative than 0 is stable isn't known, since that turns on an energy that this method can't give.", "These numbers aren't settled, and are only for information. With the Fermi level at the valence-band top, the formation energy came out at 1.32 eV at a charge of 0, 7.82 eV at −1, 13.74 eV at −2 and 19.90 eV at −3. A localised carrier's energy is from an orbital of the distorted cell without it, and moves with its band edge from r²SCAN to HSE06. Counted from the valence-band top, the runs put the level (+1/0) at 5.29 eV and the level (0/−3) at 6.20 eV.", "O₂ is taken as no richer than at 1000 K and 1 bar, and all else is at 0 K. With the Fermi level less than 3.97 eV above the valence-band top its energy is below zero, so it would form until it had pushed the Fermi level back."]}, "run_times": {"this_property": ["Our DFT code, r²SCAN single point, 2 runs: 20 s (56 atoms, 1 k-point) and 45 s (28 atoms, 24 k-points) on 4 vCPUs.", "Our DFT code, r²SCAN single point, 6 runs (56 atoms, 1 k-point): from 9 s (charged cell) to 18 s (spin-polarised, charged cell) on 16 vCPUs (Intel Xeon), summing to 74 s.", "Our DFT code, HSE06 single point with band energies (28 atoms, 18 k-points, bands at 7 k-points): 2.0 min on 16 vCPUs (AMD EPYC 9R45).", "Our DFT code, r²SCAN single point with band energies, 2 runs (28 atoms, 54 k-points): 20 s (bands at 4 k-points) and 25 s (bands at 12 k-points) on 4 vCPUs (Intel Xeon).", "Our DFT code, r²SCAN DFPT Γ-point phonons, permittivity and Born charges with their ground state (28 atoms, 24 k-points, further k-points of its own for the field's response): 4.1 min on 4 vCPUs (Intel Xeon 6975P-C).", "pydefect, finite-size charge corrections, 87 runs: 2 to 7 s each on 4 vCPUs, summing to 3.8 min.", "Its runs, timed or not, include those on the perfect crystal, and any on an element, but not those behind its hull of competing phases."]}}